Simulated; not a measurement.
{"formula": "Y2MgAu4Si3", "space_group": "P-4m2", "property": "orbital make-up of the electronic states", "method": {"name": "r²SCAN, with Löwdin's projections of the states", "program": "our DFT code", "known_error": "In our tests on 61 crystals, our DFT code and VASP agreed within 0.05 eV on a centre and 1 point on a share nine times in ten, but another choice of orbitals often changes a share by 10 to 60% of itself, and typically moves a centre by 0.1 eV, or by 0.3 for an early metal's d and 0.7 for a metal's p."}, "notes": ["Our DFT code projects the states on free atoms' orbitals, made orthogonal by Löwdin's method, and our own script averages over energy, so counts and shares are approximate.", "A shell's centre is the mean energy of the middle 80% of its filled states, over all its element's atoms, and its marks are the means around their 10% and 90% points. Its count includes its share of the bonds, so a formally empty shell has one too.", "Energies are from the Fermi level, and states are counted down to −12 eV, or −17 for Y 4d and Si 3p. A shell may have gaps between its marks, so its centre is a mean and needn't be a level. Weight in a distant band can pull a mark far out, and the centre too.", "Densities of states are of both spins, and are converged to about 5%, except beside narrow peaks and in dips. Those at the Fermi level are averaged over about 0.1 eV, so beside a steep edge they take in its tail.", "The rest of the states lies in shells that aren't named, such as most elements' outer s, or in no orbital, as between the atoms. Most metals' empty p shells aren't projected on, so their neighbours' counts and shares take in part of that weight.", "The d shell of Y is wide enough to take in part of the neighbours' states, so its weight in the filled states and at the Fermi level can be too high.", "These states are calculated without spin–orbit coupling, which would split Au 5d."], "values": {"filled_shells": {"Y 4d": {"electrons_per_atom": 2.2, "centre_eV": -2.61, "lower_mark_eV": -7.6, "upper_mark_eV": -0.3}, "Au 5d": {"electrons_per_atom": 9.6, "centre_eV": -5.66, "lower_mark_eV": -7.0, "upper_mark_eV": -3.8}, "Si 3p": {"electrons_per_atom": 3.3, "centre_eV": -3.63, "lower_mark_eV": -7.1, "upper_mark_eV": -0.7}}, "states_at_the_fermi_level_per_eV_per_atom": 0.29, "mean_states_per_eV_per_atom_in_ranges_from_the_fermi_level": {"−1.5 to 0 eV": 0.45, "−0.3 to 0 eV": 0.33, "0 to 0.3 eV": 0.23, "0 to 1.5 eV": 0.25}, "shares_at_the_fermi_level_percent": {"Y 4d": 39, "Si 3p": 28, "Au 5d": 10, "the rest": 23}, "states_at_the_fermi_level_per_eV_per_atom_of_its_element": {"Y 4d": 0.57, "Au 5d": 0.075, "Si 3p": 0.27}}, "structure": {"cell": {"a": 4.167, "c": 10.943}, "sites": [["Y", "2g", 0, 0.5, 0.2691], ["Mg", "1a", 0, 0, 0], ["Au", "1c", 0.5, 0.5, 0.5], ["Au", "1d", 0, 0, 0.5], ["Au", "2g", 0, 0.5, 0.8555], ["Si", "1b", 0.5, 0.5, 0], ["Si", "2g", 0, 0.5, 0.6373]], "relaxed_in": "r²SCAN", "starting_structure": "a calculated one from the Alexandria database"}, "ground_state": {"method": "r²SCAN", "program": "our DFT code", "energy_above_hull_meV_per_atom": 52, "magnetic_order": "none"}, "notes_on_the_results": {"notes": ["Within 1.5 eV of the Fermi level the density of states, per eV and atom and averaged over about 0.1 eV, is highest (0.52) at −1.00 eV. Within 1.5 eV of the Fermi level it is lowest (0.20) at +1.10 eV."]}, "run_times": {"this_property": ["Our DFT code, r²SCAN single point with density of states (10 atoms, 324 k-points, 1,536-point k-mesh for the density of states): 30 s on 16 vCPUs (AMD EPYC)."]}}